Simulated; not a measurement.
{"formula": "Rb3HoSb2Te6", "space_group": "C2/m", "property": "band gap", "method": {"name": "HSE06, without phonons or spin–orbit coupling, but for the values that name the coupling", "program": "our DFT code", "known_error": "In our tests on six semiconductors with 4f electrons in the core, HSE06's gap was narrower than the measured one, mostly an edge of absorption, by 0.35 eV on average and by up to 0.6."}, "notes": ["Real 4f levels can lie within the gap, and absorb light below it.", "Coordinates of k are in the reciprocal axes of the conventional cell.", "The remaining notes are on the crystal's structure and ground state.", "Ho is calculated as trivalent, with its 4f electrons held in the core, so their moment and levels are left out. Its PAW file is pslibrary's, regenerated with an added f projector that was set by agreement with VASP.", "The ground state's values with spin–orbit coupling are our DFT code's without it, plus the changes that VASP finds in r²SCAN, since our DFT code can't add it with our PAW files that hold 4f electrons in the core."], "caution": "The crystal's structure or ground state is in some doubt; see the notes after the results.", "structure": {"cell": {"a": 7.774, "b": 13.464, "c": 8.819, "beta": 107.08}, "sites": [["Rb", "2a", 0, 0, 0], ["Rb", "4g", 0, 0.3325, 0], ["Ho", "2d", 0, 0.5, 0.5], ["Sb", "4h", 0, 0.1666, 0.5], ["Te", "4i", 0.2339, 0, 0.6994], ["Te", "8j", 0.2327, 0.3337, 0.6991]], "relaxed_in": "r²SCAN+rVV10", "starting_structure": "a calculated one from the Alexandria database"}, "values": {"band_gap_eV": 1.85, "gap_type": "indirect", "valence_top_at": "zone-boundary point k = (0, 1, 0.5)", "conduction_bottom_at": "zone-boundary point k = (0, 0, 0.5)", "least_direct_gap_eV": 1.96, "least_direct_gap_at": "zone-boundary point k = (0, 0, 0.5)", "band_gap_with_spin_orbit_eV": 1.71, "least_direct_gap_with_spin_orbit_eV": 1.84}, "ground_state": {"method": "r²SCAN+rVV10", "program": "our DFT code", "energy_above_hull_meV_per_atom": 1, "band_gap_eV": 1.61, "band_gap_with_spin_orbit_eV": 1.47, "magnetic_order_without_4f_moments": "none"}, "notes_on_the_results": {"notes": ["The gap with spin–orbit coupling is HSE06's, less the 0.14 eV that the coupling takes from the gap in VASP's r²SCAN on this structure. That is only an estimate, and may be too wide, since VASP's band edges weren't searched for. The least direct gap with it is estimated in the same way. The coupling can't be added in our DFT code, since our PAW files with 4f electrons in the core are only scalar-relativistic.", "The remaining notes are on the crystal's structure and ground state.", "The ground state's band edges weren't searched for again with spin–orbit coupling, so its gap with that may be too wide."]}, "run_times": {"this_property": ["Our DFT code, HSE06 single point with band energies (12 atoms, 3×3×3 k-mesh, bands at 8 k-points): 3.7 min on 16 vCPUs (Intel Xeon)."]}}